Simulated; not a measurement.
{"formula": "Ca6GaSi2", "space_group": "Immm", "property": "orbital make-up of the electronic states", "method": {"name": "r²SCAN, with Löwdin's projections of the states", "program": "our DFT code", "known_error": "In our tests on 61 crystals, our DFT code and VASP agreed within 0.05 eV on a centre and 1 point on a share nine times in ten, but another choice of orbitals often changes a share by 10 to 60% of itself, and typically moves a centre by 0.1 eV, or by 0.3 for an early metal's d and 0.7 for a metal's p."}, "notes": ["Our DFT code projects the states on free atoms' orbitals, made orthogonal by Löwdin's method, and our own script averages over energy, so counts and shares are approximate.", "A shell's centre is the mean energy of the middle 80% of its filled states, over all its element's atoms, and its marks are the means around their 10% and 90% points. Its count includes its share of the bonds, so a formally empty shell has one too.", "Energies are from the Fermi level, and states are counted down to −17 eV. A shell may have gaps between its marks, so its centre is a mean and needn't be a level. Weight in a distant band can pull a mark far out, and the centre too.", "Densities of states are of both spins, and are converged to about 5%, except beside narrow peaks and in dips. Those at the Fermi level are averaged over about 0.1 eV, so beside a steep edge they take in its tail.", "The rest of the states lies in shells that aren't named, such as most elements' outer s, or in no orbital, as between the atoms. Most metals' empty p shells aren't projected on, so their neighbours' counts and shares take in part of that weight.", "The empty d shell of Ca is projected on for the shares, and not for the counts.", "The d shell of Ca is wide enough to take in part of the neighbours' states, so its weight at the Fermi level can be too high."], "caution": "The crystal's structure or ground state is in some doubt; see the notes after the results.", "structure": {"cell": {"a": 9.824, "b": 9.895, "c": 10.721}, "sites": [["Ca", "8l", 0, 0.1923, 0.2488], ["Ca", "8m", 0.3123, 0, 0.3336], ["Ca", "8n", 0.2746, 0.1788, 0], ["Ga", "2a", 0, 0, 0], ["Ga", "2c", 0.5, 0.5, 0], ["Si", "4g", 0, 0.3329, 0], ["Si", "4j", 0.5, 0, 0.1122]], "relaxed_in": "r²SCAN", "starting_structure": "a calculated one from the Alexandria database"}, "values": {"filled_shells": {"Ga 4s": {"electrons_per_atom": 1.7, "centre_eV": -5.35, "lower_mark_eV": -6.1, "upper_mark_eV": -3.1}, "Ga 4p": {"electrons_per_atom": 3.5, "centre_eV": -0.85, "lower_mark_eV": -2.4, "upper_mark_eV": -0.2}, "Si 3p": {"electrons_per_atom": 4.0, "centre_eV": -1.69, "lower_mark_eV": -3.5, "upper_mark_eV": -0.5}}, "states_at_the_fermi_level_per_eV_per_atom": 0.51, "mean_states_per_eV_per_atom_in_ranges_from_the_fermi_level": {"−1.5 to 0 eV": 0.73, "−0.3 to 0 eV": 0.61, "0 to 0.3 eV": 0.26, "0 to 1.5 eV": 0.49}, "shares_at_the_fermi_level_percent": {"Ca 3d": 55, "Ga 4p": 18, "Si 3p": 16, "the rest": 11}, "states_at_the_fermi_level_per_eV_per_atom_of_its_element": {"Ca 3d": 0.42, "Ga 4s": 0.011, "Ga 4p": 0.85, "Si 3p": 0.37}}, "ground_state": {"method": "r²SCAN", "program": "our DFT code", "energy_above_hull_meV_per_atom": 77, "magnetic_order": "ferromagnetic", "kind_of_order_is_decided_in_this_method": false}, "notes_on_the_results": {"notes": ["Within 1.5 eV of the Fermi level the density of states, per eV and atom and averaged over about 0.1 eV, is highest (1.03) at −0.45 eV. It stays above half of that from −1.63 to −0.03 eV, which reaches beyond those 1.5 eV. Within 1.5 eV of the Fermi level it is lowest (0.14) at +0.30 eV.", "The remaining notes are on the crystal's structure and ground state.", "The magnetic order is undecided, since a rougher run with opposed spins, which are slight within the atomic spheres, ended near or below parallel spins and wasn't followed up. DFT often gives a metal weak moments that the real one lacks, so this one's may not be real."]}, "run_times": {"this_property": ["Our DFT code, r²SCAN single point with density of states, 4 runs (18 atoms, 10×10×10 k-mesh for the density of states, spin-polarised): from 3.2 min (5×5×5 k-mesh) to 5.0 min (8×8×8 k-mesh) on 16 vCPUs (AMD EPYC), summing to 16 min.", "Of these, the runs added for the analysis of the shells (methods run: r²SCAN) used 2.1 vCPU-hours.", "Of these, the runs added for the analysis of the Fermi level (methods run: r²SCAN) used 2.2 vCPU-hours.", "A calculation may also rest on runs that weren't added for it."]}}